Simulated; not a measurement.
{"material": "amorphous SiO₂/largely crystalline HfO₂ with an oxide layer of 50% Sr and 50% V", "family": "dipole layers between amorphous silica and largely crystalline hafnia", "design": {"dopant": "V", "codopant": "Sr", "share": 50}, "added_cations_1e14_per_cm2": {"Sr": 3.63, "V": 3.63}, "method": "Learned potentials made this structure. NEP89 quenched the two films, and PET-MAD relaxed them, and then, with every mass set to 25 u, melted the middle of the stack at 5000 K, held it at 3200 K for 4.5 ps, cooled it to 1400 K in 9 ps and then to 100 K, and relaxed it. r²SCAN at 500 eV (PAW, Γ point, dipole correction) then relaxed it for up to 12 steps, towards 0.12 eV/Å. Atoms tagged 0 stayed where the potentials put them, and those tagged 2 moved as one body. The undoped stacks' and crystalline oxides' values were calculated beforehand in the DFT code, with the same PAW files. A threshold shift is the vacuum step of a blank, which is the same stack with a layer of HfO₂, less this stack's.", "check_against_measurements": "This method missed its check: for six elements, differences between mean shifts were 0.32 V off, where 0.25 was allowed and predicting no change gives 0.44. That supports a large change's direction, and not its size. The other quantities are unchecked. Measured with Sr alone, in other stacks: the most negative of five caps of unknown dose (Kirsch et al., Applied Physics Letters, 2008), whose shifts were 0.25 to 0.6 V in size (Sivasubramani et al., VLSI Symposium 2007). No measured shift was compared for V.", "limits": "There is no silicon channel, gate metal or fixed charge, and the layer was put at the interface by hand. The potentials have no explicit long-range electrostatics. PET-MAD's energies favour large dipoles more than r²SCAN's do, so it probably exaggerates differences between layers. The slab's free faces can set its gap. The melt's height is fixed by an assumed volume for each oxide, which the added thickness mostly repeats.", "note": "This is one small glass. Its step scatters from glass to glass by 0.6 to 1.2 V, depending on the layer, so only the mean of many is a prediction. A state's shares are as the DFT code divides it among the atoms, and another division would give other shares.", "zero_of_the_shifts": "The blank only adds HfO₂ to HfO₂, which should shift nothing, yet its vacuum step lies 0.26 ± 0.05 V from that of the stack with no layer, for an unknown cause. So the zero of these shifts is unsure by about that much, and those from the blank were mostly more negative than the measured ones.", "threshold_shift_of_all_cells_V": {"mean": -0.648, "standard_error": 0.08, "cells": 126, "mean_from_the_stack_with_no_layer": -0.387}, "r2SCAN": {"vacuum_step_hafnia_less_silica_eV": -0.79, "slab_gap_eV": 3.115, "highest_filled_state_shares": {"Si": 0.02, "O": 0.96, "Hf": 0.01, "V": 0.01, "Sr": 0.01}, "lowest_empty_state_shares": {"Si": 0.0, "O": 0.26, "Hf": 0.03, "V": 0.71, "Sr": 0.01}, "threshold_shift_V": -0.476, "largest_force_left_eV_per_angstrom": 0.076, "dopants": {"Sr": {"effective_coordination_number": 5.67, "oxygen_bond_angstrom": 2.539, "share_of_its_oxygens_on_Si": 0.27, "share_of_its_oxygens_on_Hf": 0.45}, "V": {"effective_coordination_number": 3.75, "oxygen_bond_angstrom": 1.718, "share_of_its_oxygens_on_Si": 0.0, "share_of_its_oxygens_on_Hf": 0.65}}, "Si_O_Si_bridges": 47, "oxygens_on_one_Si": 2, "O_O_bonds": 0}, "structure_from_the_learned_potentials": {"cell_angstrom": [10.5, 10.5, 30.0], "elements": "Si O Si O O O O O O Si O O Si O O O Si O O O Si O O O Si O O O O O Si O Si Si Si Si Si Si O O O O O Si Si O O O Si O O Si O Si Si O O Si O Si O O O O Si O O O O O Si O O O O Hf O O O O Hf O O Hf O Hf Hf O O O O O Hf O Hf O Hf O Hf Hf Hf O Hf O Hf O Hf O Hf O O Hf O O Hf O Hf O O O O O O Hf Hf Hf Hf O O O O Hf O O O O O O O O O Hf O O O V O Sr O O V Sr O O V Sr O O O O O O O O Sr V", "tags": "1101011001111011100000001111101011110001110010010010100110011011100100011222211212221212111121121112121222112221121122111211122112222222111122121111111111111111111111", "positions_angstrom": [[9.267, 4.13, 13.286], [10.05, 3.982, 14.636], [9.562, 9.841, 6.723], [10.3, 7.043, 11.738], [8.583, 8.67, 6.115], [10.12, 3.748, 11.95], [1.405, 1.819, 12.282], [3.155, 3.699, 8.278], [9.185, 4.072, 6.018], [3.321, 5.519, 11.703], [2.3, 0.297, 10.099], [10.099, 9.632, 11.578], [8.027, 8.076, 9.789], [2.905, 9.26, 8.01], [4.066, 8.834, 10.478], [5.609, 3.307, 10.076], [2.758, 9.302, 9.622], [1.441, 1.63, 7.713], [7.373, 2.01, 6.197], [2.531, 6.176, 7.728], [7.741, 3.559, 6.649], [5.068, 5.57, 8.007], [2.299, 7.861, 5.787], [6.284, 1.317, 8.469], [2.579, 0.831, 11.611], [1.27, 3.034, 10.005], [9.618, 8.146, 9.476], [3.702, 1.989, 11.396], [8.066, 0.501, 12.712], [8.574, 0.166, 7.74], [8.505, 9.632, 12.013], [7.752, 3.458, 8.304], [3.917, 8.61, 12.13], [6.871, 2.567, 9.36], [4.906, 3.036, 11.522], [7.49, 1.938, 12.242], [7.122, 0.737, 7.212], [2.515, 6.272, 6.11], [0.587, 4.054, 7.733], [2.894, 9.975, 12.477], [5.902, 2.2, 12.513], [3.466, 5.642, 10.101], [2.121, 0.061, 5.809], [1.067, 1.28, 6.144], [8.73, 6.879, 12.191], [4.037, 5.784, 5.633], [10.129, 0.573, 5.81], [1.597, 8.3, 10.172], [3.575, 5.255, 8.562], [0.416, 9.106, 7.234], [8.086, 3.022, 13.254], [7.108, 8.424, 6.814], [8.564, 5.603, 13.133], [5.492, 5.781, 6.447], [1.964, 9.177, 6.684], [7.63, 9.403, 10.654], [5.145, 8.711, 13.086], [1.657, 3.068, 8.45], [7.347, 8.009, 8.373], [1.121, 3.328, 11.576], [7.824, 6.811, 10.82], [6.373, 9.893, 6.654], [3.295, 7.029, 12.298], [2.019, 4.596, 12.037], [0.118, 8.302, 10.739], [0.985, 2.749, 5.435], [1.237, 5.369, 5.562], [7.784, 2.114, 10.644], [6.233, 7.219, 6.181], [6.572, 4.59, 6.121], [0.334, 4.105, 6.132], [7.238, 9.664, 17.516], [4.718, 6.701, 17.021], [2.404, 8.177, 22.744], [0.642, 3.244, 24.559], [4.153, 7.063, 23.031], [5.899, 5.657, 22.545], [9.601, 9.271, 18.874], [4.016, 1.507, 20.912], [7.658, 0.437, 24.496], [5.881, 0.347, 20.482], [4.149, 3.248, 24.558], [0.648, 0.435, 24.502], [4.147, 1.812, 23.033], [0.592, 4.281, 20.676], [0.653, 7.06, 23.038], [9.368, 5.422, 20.43], [7.645, 3.246, 24.555], [7.612, 4.29, 20.662], [9.573, 6.767, 18.823], [6.486, 0.536, 15.298], [7.487, 9.597, 20.278], [9.396, 4.396, 24.132], [9.37, 1.545, 18.99], [5.974, 5.64, 20.41], [2.392, 0.4, 22.547], [9.374, 0.14, 20.414], [2.328, 6.775, 18.932], [7.708, 2.841, 19.15], [2.395, 4.395, 24.132], [2.406, 0.131, 20.467], [5.897, 2.928, 22.737], [0.665, 8.06, 19.372], [4.146, 5.687, 24.499], [0.643, 1.81, 23.03], [4.16, 8.496, 24.559], [7.858, 8.132, 18.795], [0.687, 9.485, 20.815], [5.898, 4.397, 24.126], [7.653, 8.496, 24.557], [5.904, 8.18, 22.736], [4.023, 7.918, 18.741], [9.386, 4.076, 18.789], [9.396, 5.656, 22.552], [2.465, 5.369, 20.422], [5.863, 1.884, 19.184], [9.406, 9.648, 24.128], [9.407, 8.178, 22.744], [0.702, 1.515, 20.846], [7.474, 2.264, 17.137], [4.34, 9.582, 20.039], [0.658, 8.493, 24.565], [4.355, 4.313, 20.266], [4.007, 2.759, 18.901], [0.548, 2.833, 19.182], [7.649, 1.812, 23.026], [5.906, 9.645, 24.128], [7.786, 6.852, 20.816], [2.205, 9.334, 18.742], [5.901, 0.403, 22.545], [7.644, 5.689, 24.504], [7.653, 7.063, 23.032], [4.15, 0.437, 24.501], [2.394, 2.924, 22.747], [9.402, 0.403, 22.541], [2.39, 5.652, 22.549], [4.115, 9.19, 17.126], [2.006, 0.107, 16.097], [4.097, 6.775, 20.86], [4.052, 3.885, 17.22], [0.647, 5.685, 24.509], [2.405, 9.646, 24.133], [7.706, 1.554, 20.907], [9.396, 2.93, 22.739], [0.651, 6.783, 20.932], [3.02, 0.061, 17.354], [2.27, 3.943, 18.945], [5.252, 2.725, 15.368], [4.534, 4.483, 12.177], [0.835, 3.002, 17.092], [6.169, 5.782, 17.101], [0.525, 1.728, 14.955], [6.462, 4.696, 18.498], [9.132, 0.435, 15.84], [2.307, 3.961, 16.587], [9.688, 5.223, 16.628], [2.64, 3.218, 15.116], [8.315, 8.289, 12.955], [7.524, 6.919, 17.022], [2.347, 1.356, 18.833], [4.163, 1.314, 17.184], [5.941, 7.312, 19.153], [6.383, 4.911, 15.728], [1.676, 5.46, 16.369], [5.819, 8.651, 15.322], [7.647, 0.614, 16.524]]}, "structure_after_r2SCAN": {"cell_angstrom": [10.5, 10.5, 30.0], "elements": "Si O Si O O O O O O Si O O Si O O O Si O O O Si O O O Si O O O O O Si O Si Si Si Si Si Si O O O O O Si Si O O O Si O O Si O Si Si O O Si O Si O O O O Si O O O O O Si O O O O Hf O O O O Hf O O Hf O Hf Hf O O O O O Hf O Hf O Hf O Hf Hf Hf O Hf O Hf O Hf O Hf O O Hf O O Hf O Hf O O O O O O Hf Hf Hf Hf O O O O Hf O O O O O O O O O Hf O O O V O Sr O O V Sr O O V Sr O O O O O O O O Sr V", "tags": "1101011001111011100000001111101011110001110010010010100110011011100100011222211212221212111121121112121222112221121122111211122112222222111122121111111111111111111111", "positions_angstrom": [[9.434, 4.103, 13.298], [10.356, 3.975, 14.562], [9.562, 9.841, 6.723], [10.379, 7.016, 11.699], [8.583, 8.67, 6.115], [10.2, 3.725, 11.909], [1.54, 1.828, 12.284], [3.155, 3.699, 8.278], [9.185, 4.072, 6.018], [3.398, 5.528, 11.708], [2.382, 0.294, 10.111], [10.17, 9.604, 11.509], [8.072, 8.024, 9.769], [2.905, 9.26, 8.01], [4.135, 8.82, 10.44], [5.663, 3.314, 10.078], [2.813, 9.296, 9.622], [1.441, 1.63, 7.713], [7.373, 2.01, 6.197], [2.531, 6.176, 7.728], [7.741, 3.559, 6.649], [5.068, 5.57, 8.007], [2.299, 7.861, 5.787], [6.284, 1.317, 8.469], [2.703, 0.827, 11.611], [1.327, 3.016, 10.008], [9.66, 8.084, 9.436], [3.836, 1.971, 11.41], [8.146, 0.484, 12.628], [8.574, 0.166, 7.74], [8.59, 9.609, 11.962], [7.752, 3.458, 8.304], [4.045, 8.611, 12.101], [6.9, 2.557, 9.359], [5.002, 3.056, 11.54], [7.628, 1.952, 12.215], [7.122, 0.737, 7.212], [2.515, 6.272, 6.11], [0.587, 4.054, 7.733], [3.037, 9.976, 12.469], [6.049, 2.261, 12.515], [3.476, 5.641, 10.099], [2.121, 0.061, 5.809], [1.067, 1.28, 6.144], [8.82, 6.835, 12.17], [4.037, 5.784, 5.633], [10.129, 0.573, 5.81], [1.657, 8.282, 10.143], [3.575, 5.255, 8.562], [0.416, 9.106, 7.234], [8.243, 2.987, 13.29], [7.108, 8.424, 6.814], [8.708, 5.566, 13.122], [5.492, 5.781, 6.447], [1.964, 9.177, 6.684], [7.695, 9.355, 10.627], [5.342, 8.72, 12.962], [1.657, 3.068, 8.45], [7.347, 8.009, 8.373], [1.211, 3.322, 11.573], [7.89, 6.765, 10.814], [6.373, 9.893, 6.654], [3.397, 7.043, 12.289], [2.108, 4.583, 12.055], [0.177, 8.265, 10.687], [0.985, 2.749, 5.435], [1.237, 5.369, 5.562], [7.866, 2.132, 10.613], [6.233, 7.219, 6.181], [6.572, 4.59, 6.121], [0.334, 4.105, 6.132], [8.051, 9.715, 17.323], [5.58, 6.858, 16.84], [3.286, 8.312, 22.566], [1.523, 3.378, 24.381], [5.034, 7.198, 22.852], [6.78, 5.792, 22.367], [10.459, 9.406, 18.707], [4.874, 1.656, 20.727], [8.539, 0.572, 24.318], [6.75, 0.493, 20.305], [5.03, 3.382, 24.379], [1.529, 0.569, 24.324], [5.028, 1.947, 22.854], [1.448, 4.427, 20.513], [1.534, 7.195, 22.859], [10.232, 5.562, 20.253], [8.526, 3.381, 24.377], [8.476, 4.427, 20.478], [10.464, 6.902, 18.638], [7.124, 0.579, 15.175], [8.342, 9.745, 20.068], [10.277, 4.531, 23.954], [10.262, 1.683, 18.814], [6.842, 5.761, 20.233], [3.273, 0.535, 22.369], [10.239, 0.276, 20.233], [3.205, 6.922, 18.756], [8.581, 2.958, 18.959], [3.276, 4.53, 23.954], [3.265, 0.284, 20.291], [6.778, 3.063, 22.559], [1.536, 8.21, 19.205], [5.027, 5.822, 24.32], [1.524, 1.945, 22.852], [5.041, 8.63, 24.381], [8.727, 8.24, 18.621], [1.555, 9.629, 20.646], [6.78, 4.532, 23.948], [8.534, 8.631, 24.379], [6.785, 8.315, 22.557], [4.899, 8.056, 18.552], [10.24, 4.22, 18.613], [10.278, 5.791, 22.373], [3.336, 5.527, 20.254], [6.727, 2.047, 19.033], [10.288, 9.783, 23.95], [10.288, 8.313, 22.565], [1.585, 1.662, 20.675], [8.32, 2.27, 16.971], [5.214, 9.745, 19.825], [1.539, 8.628, 24.386], [5.223, 4.465, 20.1], [4.867, 2.904, 18.742], [1.413, 2.996, 19.034], [8.53, 1.947, 22.848], [6.787, 9.78, 23.949], [8.669, 6.996, 20.629], [3.055, 9.494, 18.562], [6.782, 0.538, 22.367], [8.526, 5.824, 24.326], [8.534, 7.198, 22.853], [5.031, 0.572, 24.322], [3.276, 3.059, 22.569], [10.283, 0.538, 22.362], [3.271, 5.787, 22.371], [4.924, 9.327, 16.936], [2.841, 0.31, 15.947], [4.968, 6.925, 20.684], [4.868, 4.034, 17.03], [1.528, 5.82, 24.331], [3.286, 9.78, 23.954], [8.588, 1.69, 20.721], [10.277, 3.065, 22.56], [1.53, 6.926, 20.755], [3.864, 0.217, 17.198], [3.143, 4.088, 18.803], [6.041, 2.832, 15.206], [4.633, 4.516, 12.153], [1.658, 3.225, 16.936], [7.015, 5.895, 16.929], [1.186, 1.866, 14.956], [7.293, 4.791, 18.314], [9.813, 0.43, 15.496], [3.153, 4.116, 16.388], [10.581, 5.408, 16.47], [3.411, 3.316, 14.936], [8.411, 8.266, 12.931], [8.405, 6.977, 16.865], [3.193, 1.511, 18.652], [5.028, 1.456, 17.056], [6.809, 7.427, 18.977], [7.181, 5.02, 15.558], [2.548, 5.619, 16.093], [6.427, 8.698, 15.047], [8.383, 0.64, 16.303]]}, "run_times": ["melt and quench of 2 cells with the learned potential PET-MAD, 64 runs (166 atoms): 2,007 to 5,670 s each on 4 vCPUs (AMD EPYC, Intel Xeon).", "r²SCAN relaxation, 128 runs (166 atoms): 115 to 1,144 s each on 16 vCPUs (AMD EPYC, Intel Xeon).", "HSE06 single point, 4 runs (166 atoms): 723 to 1,045 s each on 16 vCPUs (AMD EPYC, Intel Xeon)."]}